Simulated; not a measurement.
{"formula": "NaAsF6", "space_group": "R-3", "property": "Bader charges", "method": {"name": "r²SCAN, with Bader's analysis of the density", "program": "our DFT code", "known_error": "In our tests on over 100 crystals, our DFT code's and VASP's mean charges of an element differed by 0.01 e in the median, and by about 0.3 e at most, in perchlorates, where our DFT code's match a calculation with all the electrons."}, "notes": ["A Bader charge is not an oxidation state: in a salt it's usually smaller, and in an alloy it also counts how the atoms share the space.", "Our own script averages the atoms' charges, and gives any maximum of the density on a bond between two like atoms of a non-metal or metalloid to those atoms.", "The remaining notes are on the crystal's structure and ground state.", "The gap of a halide in r²SCAN is typically 25 to 35% too narrow, by our tests."], "values": {"mean_charges_e": {"Na": 0.93, "As": 3.28, "F": -0.7}, "mean_basin_volumes_Å3": {"Na": 8.3, "As": 5.0, "F": 15.7}}, "structure": {"cell": {"a": 5.154, "c": 14.157}, "sites": [["Na", "3a", 0, 0, 0], ["As", "3b", 0, 0, 0.5], ["F", "18f", 0.0112, 0.2806, 0.571]], "relaxed_in": "r²SCAN", "starting_structure": "a calculated one from the Materials Project"}, "ground_state": {"method": "r²SCAN", "program": "our DFT code", "energy_above_hull_meV_per_atom": 0, "magnetic_order": "none"}, "run_times": {"this_property": ["Our DFT code, r²SCAN single point with Bader charges (8 atoms, 7×7×7 k-mesh): 8 s on 4 vCPUs (AMD EPYC)."]}}